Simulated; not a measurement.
{"formula": "HgMn4PaS8", "space_group": "R3m", "property": "Bader charges", "method": {"name": "r²SCAN, with Bader's analysis of the density", "program": "our DFT code", "known_error": "In our tests on over 100 crystals, our DFT code's and VASP's mean charges of an element differed by 0.01 e in the median, and by about 0.3 e at most, in perchlorates, where our DFT code's match a calculation with all the electrons."}, "notes": ["Sites are numbered by element in the order of the structure's list, and are given only where an element's atoms differ by 0.05 e or more.", "A Bader charge is not an oxidation state: in a salt it's usually smaller, and in an alloy it also counts how the atoms share the space.", "Our own script averages the atoms' charges, and gives any maximum of the density on a bond between two like atoms of a non-metal or metalloid to those atoms.", "Electrons between the atoms, as in an electride, count as an atom's unless the density has a maximum there.", "The values leave out spin–orbit coupling.", "The remaining notes are on the crystal's structure and ground state.", "Few compounds of Pa have been made, so a missing competing phase is likelier than usual.", "Without a U, r²SCAN can turn an insulating sulfide or selenide with moments into a metal, as r²SCAN did GaV₄S₈ in our tests, though most such metals had no gap in HSE06 either.", "r²SCAN can give a metal moments that are too large, or that the real one lacks, and can choose the wrong order."], "values": {"mean_charges_e": {"Hg": 0.61, "Mn": 1.3, "Pa": 2.37, "S": -1.02}, "charges_of_unlike_sites_e": {"Mn1": 1.24, "Mn2": 1.32, "S1": -1.1, "S2": -0.86, "S3": -0.96, "S4": -1.11}, "mean_basin_volumes_Å3": {"Hg": 24.2, "Mn": 11.9, "Pa": 18.6, "S": 26.2}}, "structure": {"cell": {"a": 7.447, "c": 18.749}, "sites": [["Hg", "3a", 0, 0, 0], ["Mn", "3a", 0, 0, 0.2747], ["Mn", "9b", 0.1635, 0.8365, 0.4739], ["Pa", "3a", 0, 0, 0.6415], ["S", "3a", 0, 0, 0.4039], ["S", "3a", 0, 0, 0.87], ["S", "9b", 0.1584, 0.8416, 0.7319], ["S", "9b", 0.1706, 0.8294, 0.2209]], "relaxed_in": "r²SCAN", "starting_structure": "a calculated one from the Alexandria database"}, "ground_state": {"method": "r²SCAN", "program": "our DFT code", "energy_above_hull_meV_per_atom": 33, "magnetic_order": "ferrimagnetic"}, "run_times": {"this_property": ["Our DFT code, r²SCAN single point with Bader charges (14 atoms, 400 k-points, spin-polarised): 37 s on 16 vCPUs (AMD EPYC)."]}}